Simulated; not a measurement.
{"formula": "FeNi4Cu2", "space_group": "C2/m", "property": "band gap", "method": {"name": "HSE06, without phonons or spin–orbit coupling", "program": "dft", "known_error": "In our tests HSE06 closed several narrow gaps, of up to 0.3 eV, and an optical one of 0.75 eV. A zero can also be false where the real crystal has a lower symmetry."}, "notes": ["The remaining notes are on the crystal's structure and ground state.", "r²SCAN puts the magnetic metals Cr, Fe and Co too low in energy beside many of their compounds, so one that has been made can seem unstable, most of all where that element is among its competing phases.", "r²SCAN can give a metal moments that are too large, or that the real one lacks, and can choose the wrong order."], "values": {"band_gap_eV": 0.0}, "structure": {"cell": {"a": 7.935, "b": 3.474, "c": 5.614, "beta": 98.01}, "sites": [["Fe", "2a", 0, 0, 0], ["Ni", "4i", 0.2855, 0, 0.8637], ["Ni", "4i", 0.4309, 0, 0.2852], ["Cu", "4i", 0.1448, 0, 0.4304]], "relaxed_in": "r²SCAN", "starting_structure": "a calculated one from the Alexandria database"}, "ground_state": {"method": "r²SCAN", "program": "dft", "energy_above_hull_meV_per_atom": 82, "band_gap_eV": 0.0, "magnetic_order": "ferromagnetic"}, "notes_on_the_results": {"notes": ["Neither spin has a gap at the Fermi level in HSE06."]}, "run_times": {"this_property": ["HSE06 single point with band energies (7 atoms, 240 k-points, bands at 15 k-points, spin-polarised): 52 s on 16 vCPUs (AMD EPYC).", "HSE06 single point (7 atoms, 240 k-points, spin-polarised): 40 s on 16 vCPUs (AMD EPYC).", "Together these used 25 vCPU-minutes."]}}